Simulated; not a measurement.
{"formula": "LiAu3TiTe4", "space_group": "P-43m", "property": "electric field gradients and quadrupole couplings", "method": {"name": "r²SCAN+rVV10", "program": "dft", "known_error": "These runs use's own PAW data, which differ from the ground state's."}, "notes": ["The gradients are for atoms at rest. Vzz is the tensor's principal value of largest size. A coupling is the size of eQVzz/h, for the isotope's tabulated quadrupole moment Q (Stone, IAEA, INDC(NDS)-0833, 2021).", "Spin–orbit coupling is left out, which can move the gradients at and beside Au and Te. In our tests it moved some heavy elements' by next to nothing, and Bi's in Bi₂Se₃ by over half.", "The remaining notes are on the crystal's structure and ground state.", "Without spin–orbit coupling, a narrow gap in r²SCAN+rVV10 of a compound of Sb, Te, Hg or Tl can be too wide as well as too narrow."], "structure": {"cell": {"a": 6.298}, "sites": [["Li", "1a", 0, 0, 0], ["Au", "3c", 0, 0.5, 0.5], ["Ti", "1b", 0.5, 0.5, 0.5], ["Te", "4e", 0.2535, 0.2535, 0.2535]], "relaxed_in": "r²SCAN+rVV10", "starting_structure": "a calculated one from the Open Quantum Materials Database"}, "values": {"sites": {"Li": {"Vzz_1e21_V_per_m2": 0.0}, "Au": {"Vzz_1e21_V_per_m2": -8.85, "asymmetry": 0.0, "Vzz_axis": "along ⟨100⟩", "isotope": "197Au", "quadrupole_coupling_size_MHz": 117, "highest_NQR_line_MHz": 58.5}, "Ti": {"Vzz_1e21_V_per_m2": 0.0}, "Te": {"Vzz_1e21_V_per_m2": -17.9, "asymmetry": 0.0}}}, "ground_state": {"method": "r²SCAN+rVV10", "program": "dft", "energy_above_hull_meV_per_atom": 63, "magnetic_order": "none"}, "notes_on_the_results": {"notes": ["Among the atoms of Au, Vzz lies along 3 different directions.", "By Löwdin's projections in the DFT code, Au's d orbitals hold 9.75 electrons, and dxy + dx²−y² − (dxz + dyz)/2 − dz² is +0.01, with z along the axis of Vzz. These counts move charge from anions to cations, so they compare only between sites with like neighbours, and to about 0.03 electron. A positive imbalance makes Vzz more positive, but uneven p orbitals, which aren't counted, often outweigh it.", "The gradient at Au is less sure than the known error says. Those of linear gold(I) were 11 to 38% too small, and those of square-planar gold(III) up to 1.9 mm/s off, most of all where the measured one is near zero."]}, "run_times": {"this_property": ["r²SCAN+rVV10 single point with electric field gradients (9 atoms, 256 k-points): 28 s on 4 vCPUs (Intel Xeon).", "r²SCAN+rVV10 single point (9 atoms, 256 k-points): 15 s on 4 vCPUs (AMD EPYC).", "Together these used 2.9 vCPU-minutes."]}}